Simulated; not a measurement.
{"material": "amorphous CaHfO₃ on GaN", "family": "amorphous insulators on GaN and silicon carbide", "design": {"channel": "GaN", "host": "Hf", "guest": "Ca", "share": 0.5, "nitrogen": 0}, "what": "one periodic stack of amorphous CaHfO₃ and GaN(0001), with two interfaces", "formula": "Ca22Ga120Hf22H18N120O75", "method": "Quenched from the melt with the learned potential PET-MAD, and partly relaxed in r²SCAN with the channel's inner planes held. The barriers use this stack's line-up, HSE06 edges for the channel, and dielectric-dependent PBE0 edges for the vibrating glass. The channel is two mirrored halves, whose backs are capped with hydrogen and face each other across a gap.", "check_against_measurements": {"summary": "Barriers for holes were compared with 18 photoemission values from three groups, mostly of simple oxides on GaN. A change of insulator within one group's values was 0.63 eV off, against 1.03 eV for predicting no change, but among the metal oxides alone it was hardly better than predicting no change. Barriers for electrons failed the same check (1.6 eV off, no better than no change), and oxynitrides, the interface's own dipole and the other properties are unchecked.", "properties": {"barrier for holes": {"bar": "missed, with an error in a change of 0.63 eV, where 0.5 was allowed and predicting no change gives 1.03", "least_change_taken_as_resolved": "0.65 eV"}}, "failed": {"barrier for electrons": "an error in a change of 1.63 eV, against a bar of 0.50 and 1.60 for predicting no change"}}, "known_limit": "Against 12 measured cases on GaN and SiC, ten of this method's conduction edges were within about 0.8 eV, as often high as low. MgO's was about 3 eV too low, and that of an oxide of Al and Ti 1.5 eV too high. So a change in the barrier for electrons between insulators was no better than predicting none.", "caveats": ["By our own rule, a cell is partly crystallised if its cations' strongest Bragg peak is over half a perfect crystal's. Glassy ones have 0.15 to 0.4 of it, and some lie between.", "The hybrid's gaps of these glasses can miss those of real films by about 2 eV either way. Silica's is 9.9 eV against a measured 8.9 (Afanas'ev and Stesmans, 2000), and MgO's barriers on GaN are 2.3 eV for holes and 0.1 for electrons, against a measured 1.2 and 2.8 (Supardan and colleagues, 2019)."], "against_photoemission": "This very pair wasn't compared. In the check's HfO₂ on GaN, the barrier for holes is 0.31 eV above the median of 2 series of measurements (whose values span 1.3 eV). This design may miss by another amount.", "quench_ps": 13.8, "partly_crystallised": false, "strongest_bragg_peak_of_the_cations": 0.252, "barriers_ev": {"electrons": 1.536, "holes": 1.255}, "r2scan_gap_at_one_k_point_ev": 2.015, "largest_force_left_ev_angstrom": 0.134, "structure_from_learned_potential": {"lattice_angstrom": [[9.567, 5.524, 0.0], [-9.567, 5.524, 0.0], [0.0, 0.0, 47.101]], "sites_fractional": [["Ga", 0.997, 0.4973, 0.5856], ["Ga", 0.162, 0.8347, 0.5995], ["Ga", 0.9962, 0.9995, 0.5976], ["Ga", 0.1701, 0.3309, 0.595], ["Ga", 0.3281, 0.6643, 0.5967], ["Ga", 0.3335, 0.1651, 0.5887], ["Ga", 0.5067, 0.5027, 0.5979], ["Ga", 0.6677, 0.845, 0.5974], ["Ga", 0.494, 0.995, 0.5942], ["Ga", 0.6682, 0.3213, 0.5989], ["Ga", 0.8378, 0.6622, 0.5991], ["Ga", 0.8412, 0.1673, 0.5917], ["N", 0.1632, 0.6692, 0.582], ["N", 0.3261, 0.9946, 0.5813], ["N", 0.1651, 0.1623, 0.5812], ["N", 0.3373, 0.5003, 0.5829], ["N", 0.4937, 0.8277, 0.5818], ["N", 0.5051, 0.3319, 0.5833], ["N", 0.673, 0.6733, 0.5848], ["N", 0.8357, 0.9988, 0.5804], ["N", 0.6672, 0.1609, 0.5813], ["N", 0.8257, 0.4917, 0.5816], ["N", 0.998, 0.8327, 0.5836], ["N", 0.0082, 0.3363, 0.5795], ["Ga", 0.1694, 0.6702, 0.54], ["Ga", 0.3319, 0.9975, 0.5398], ["Ga", 0.1644, 0.1652, 0.5398], ["Ga", 0.3346, 0.5007, 0.5414], ["Ga", 0.5, 0.8323, 0.5408], ["Ga", 0.5026, 0.3353, 0.5407], ["Ga", 0.6683, 0.6688, 0.5424], ["Ga", 0.8333, 0.9983, 0.54], ["Ga", 0.6664, 0.1665, 0.5405], ["Ga", 0.8293, 0.4994, 0.5399], ["Ga", 0.9998, 0.8333, 0.5421], ["Ga", 0.0012, 0.332, 0.5384], ["N", 0.0, 0.5, 0.527], ["N", 0.1667, 0.8333, 0.527], ["N", 0.0, 0.0, 0.527], ["N", 0.1667, 0.3333, 0.527], ["N", 0.3333, 0.6667, 0.527], ["N", 0.3333, 0.1667, 0.527], ["N", 0.5, 0.5, 0.527], ["N", 0.6667, 0.8333, 0.527], ["N", 0.5, 0.0, 0.527], ["N", 0.6667, 0.3333, 0.527], ["N", 0.8333, 0.6667, 0.527], ["N", 0.8333, 0.1667, 0.527], ["Ga", 0.0, 0.5, 0.4854], ["Ga", 0.1667, 0.8333, 0.4854], ["Ga", 0.0, 0.0, 0.4854], ["Ga", 0.1667, 0.3333, 0.4854], ["Ga", 0.3333, 0.6667, 0.4854], ["Ga", 0.3333, 0.1667, 0.4854], ["Ga", 0.5, 0.5, 0.4854], ["Ga", 0.6667, 0.8333, 0.4854], ["Ga", 0.5, 0.0, 0.4854], ["Ga", 0.6667, 0.3333, 0.4854], ["Ga", 0.8333, 0.6667, 0.4854], ["Ga", 0.8333, 0.1667, 0.4854], ["N", 0.1667, 0.6667, 0.4718], ["N", 0.3333, 1.0, 0.4718], ["N", 0.1667, 0.1667, 0.4718], ["N", 0.3333, 0.5, 0.4718], ["N", 0.5, 0.8333, 0.4718], ["N", 0.5, 0.3333, 0.4718], ["N", 0.6667, 0.6667, 0.4718], ["N", 0.8333, 1.0, 0.4718], ["N", 0.6667, 0.1667, 0.4718], ["N", 0.8333, 0.5, 0.4718], ["N", 0.0, 0.8333, 0.4718], ["N", 1.0, 0.3333, 0.4718], ["Ga", 0.1667, 0.6667, 0.4303], ["Ga", 0.3333, 1.0, 0.4303], ["Ga", 0.1667, 0.1667, 0.4303], ["Ga", 0.3333, 0.5, 0.4303], ["Ga", 0.5, 0.8333, 0.4303], ["Ga", 0.5, 0.3333, 0.4303], ["Ga", 0.6667, 0.6667, 0.4303], ["Ga", 0.8333, 1.0, 0.4303], ["Ga", 0.6667, 0.1667, 0.4303], ["Ga", 0.8333, 0.5, 0.4303], ["Ga", 0.0, 0.8333, 0.4303], ["Ga", 1.0, 0.3333, 0.4303], ["N", 0.0, 0.5, 0.4167], ["N", 0.1667, 0.8333, 0.4167], ["N", 0.0, 0.0, 0.4167], ["N", 0.1667, 0.3333, 0.4167], ["N", 0.3333, 0.6667, 0.4167], ["N", 0.3333, 0.1667, 0.4167], ["N", 0.5, 0.5, 0.4167], ["N", 0.6667, 0.8333, 0.4167], ["N", 0.5, 0.0, 0.4167], ["N", 0.6667, 0.3333, 0.4167], ["N", 0.8333, 0.6667, 0.4167], ["N", 0.8333, 0.1667, 0.4167], ["Ga", 0.0, 0.5, 0.3751], ["Ga", 0.1667, 0.8333, 0.3751], ["Ga", 0.0, 0.0, 0.3751], ["Ga", 0.1667, 0.3333, 0.3751], ["Ga", 0.3333, 0.6667, 0.3751], ["Ga", 0.3333, 0.1667, 0.3751], ["Ga", 0.5, 0.5, 0.3751], ["Ga", 0.6667, 0.8333, 0.3751], ["Ga", 0.5, 0.0, 0.3751], ["Ga", 0.6667, 0.3333, 0.3751], ["Ga", 0.8333, 0.6667, 0.3751], ["Ga", 0.8333, 0.1667, 0.3751], ["N", 0.1667, 0.6667, 0.3615], ["N", 0.3333, 1.0, 0.3615], ["N", 0.1667, 0.1667, 0.3615], ["N", 0.3333, 0.5, 0.3615], ["N", 0.5, 0.8333, 0.3615], ["N", 0.5, 0.3333, 0.3615], ["N", 0.6667, 0.6667, 0.3615], ["N", 0.8333, 1.0, 0.3615], ["N", 0.6667, 0.1667, 0.3615], ["N", 0.8333, 0.5, 0.3615], ["N", 0.0, 0.8333, 0.3615], ["N", 1.0, 0.3333, 0.3615], ["H", 0.3333, 1.0, 0.3399], ["H", 0.1667, 0.1667, 0.3399], ["H", 0.3333, 0.5, 0.3399], ["H", 0.5, 0.8333, 0.3399], ["H", 0.6667, 0.6667, 0.3399], ["H", 0.6667, 0.1667, 0.3399], ["H", 0.8333, 0.5, 0.3399], ["H", 0.0, 0.8333, 0.3399], ["H", 1.0, 0.3333, 0.3399], ["Ga", 0.0129, 0.5036, 0.0027], ["Ga", 0.166, 0.8369, 0.9998], ["Ga", 0.0002, 0.9933, 0.9983], ["Ga", 0.1603, 0.3153, 0.0019], ["Ga", 0.3394, 0.6742, 0.9981], ["Ga", 0.347, 0.1664, 1.0], ["Ga", 0.4959, 0.4956, 0.0007], ["Ga", 0.6697, 0.8283, 0.9995], ["Ga", 0.5038, 0.0002, 0.9997], ["Ga", 0.6729, 0.3354, 0.9992], ["Ga", 0.8305, 0.6612, 0.9986], ["Ga", 0.8343, 0.1699, 0.0009], ["N", 0.1753, 0.6746, 0.014], ["N", 0.337, 0.9968, 0.014], ["N", 0.1719, 0.1544, 0.0139], ["N", 0.3272, 0.4966, 0.0121], ["N", 0.5061, 0.8345, 0.0131], ["N", 0.5074, 0.3363, 0.0138], ["N", 0.6653, 0.6609, 0.0139], ["N", 0.8356, 0.0002, 0.0123], ["N", 0.6678, 0.168, 0.0139], ["N", 0.8398, 0.5002, 0.0129], ["N", 0.9942, 0.8272, 0.0133], ["N", 0.0027, 0.3312, 0.0152], ["Ga", 0.1689, 0.6688, 0.0551], ["Ga", 0.3338, 0.9994, 0.055], ["Ga", 0.1673, 0.164, 0.0551], ["Ga", 0.3323, 0.5002, 0.0544], ["Ga", 0.5008, 0.8335, 0.0546], ["Ga", 0.5011, 0.3337, 0.0552], ["Ga", 0.6669, 0.6661, 0.055], ["Ga", 0.8339, 0.9999, 0.0544], ["Ga", 0.6666, 0.1669, 0.0551], ["Ga", 0.8336, 0.5003, 0.0548], ["Ga", 0.999, 0.8325, 0.0547], ["Ga", 0.0002, 0.3329, 0.056], ["N", 0.0, 0.5, 0.0687], ["N", 0.1667, 0.8333, 0.0687], ["N", 0.0, 0.0, 0.0687], ["N", 0.1667, 0.3333, 0.0687], ["N", 0.3333, 0.6667, 0.0687], ["N", 0.3333, 0.1667, 0.0687], ["N", 0.5, 0.5, 0.0687], ["N", 0.6667, 0.8333, 0.0687], ["N", 0.5, 0.0, 0.0687], ["N", 0.6667, 0.3333, 0.0687], ["N", 0.8333, 0.6667, 0.0687], ["N", 0.8333, 0.1667, 0.0687], ["Ga", 0.0, 0.5, 0.1103], ["Ga", 0.1667, 0.8333, 0.1103], ["Ga", 0.0, 0.0, 0.1103], ["Ga", 0.1667, 0.3333, 0.1103], ["Ga", 0.3333, 0.6667, 0.1103], ["Ga", 0.3333, 0.1667, 0.1103], ["Ga", 0.5, 0.5, 0.1103], ["Ga", 0.6667, 0.8333, 0.1103], ["Ga", 0.5, 0.0, 0.1103], ["Ga", 0.6667, 0.3333, 0.1103], ["Ga", 0.8333, 0.6667, 0.1103], ["Ga", 0.8333, 0.1667, 0.1103], ["N", 0.1667, 0.6667, 0.1239], ["N", 0.3333, 1.0, 0.1239], ["N", 0.1667, 0.1667, 0.1239], ["N", 0.3333, 0.5, 0.1239], ["N", 0.5, 0.8333, 0.1239], ["N", 0.5, 0.3333, 0.1239], ["N", 0.6667, 0.6667, 0.1239], ["N", 0.8333, 1.0, 0.1239], ["N", 0.6667, 0.1667, 0.1239], ["N", 0.8333, 0.5, 0.1239], ["N", 0.0, 0.8333, 0.1239], ["N", 1.0, 0.3333, 0.1239], ["Ga", 0.1667, 0.6667, 0.1654], ["Ga", 0.3333, 1.0, 0.1654], ["Ga", 0.1667, 0.1667, 0.1654], ["Ga", 0.3333, 0.5, 0.1654], ["Ga", 0.5, 0.8333, 0.1654], ["Ga", 0.5, 0.3333, 0.1654], ["Ga", 0.6667, 0.6667, 0.1654], ["Ga", 0.8333, 1.0, 0.1654], ["Ga", 0.6667, 0.1667, 0.1654], ["Ga", 0.8333, 0.5, 0.1654], ["Ga", 0.0, 0.8333, 0.1654], ["Ga", 1.0, 0.3333, 0.1654], ["N", 0.0, 0.5, 0.179], ["N", 0.1667, 0.8333, 0.179], ["N", 0.0, 0.0, 0.179], ["N", 0.1667, 0.3333, 0.179], ["N", 0.3333, 0.6667, 0.179], ["N", 0.3333, 0.1667, 0.179], ["N", 0.5, 0.5, 0.179], ["N", 0.6667, 0.8333, 0.179], ["N", 0.5, 0.0, 0.179], ["N", 0.6667, 0.3333, 0.179], ["N", 0.8333, 0.6667, 0.179], ["N", 0.8333, 0.1667, 0.179], ["Ga", 0.0, 0.5, 0.2206], ["Ga", 0.1667, 0.8333, 0.2206], ["Ga", 0.0, 0.0, 0.2206], ["Ga", 0.1667, 0.3333, 0.2206], ["Ga", 0.3333, 0.6667, 0.2206], ["Ga", 0.3333, 0.1667, 0.2206], ["Ga", 0.5, 0.5, 0.2206], ["Ga", 0.6667, 0.8333, 0.2206], ["Ga", 0.5, 0.0, 0.2206], ["Ga", 0.6667, 0.3333, 0.2206], ["Ga", 0.8333, 0.6667, 0.2206], ["Ga", 0.8333, 0.1667, 0.2206], ["N", 0.1667, 0.6667, 0.2342], ["N", 0.3333, 1.0, 0.2342], ["N", 0.1667, 0.1667, 0.2342], ["N", 0.3333, 0.5, 0.2342], ["N", 0.5, 0.8333, 0.2342], ["N", 0.5, 0.3333, 0.2342], ["N", 0.6667, 0.6667, 0.2342], ["N", 0.8333, 1.0, 0.2342], ["N", 0.6667, 0.1667, 0.2342], ["N", 0.8333, 0.5, 0.2342], ["N", 0.0, 0.8333, 0.2342], ["N", 1.0, 0.3333, 0.2342], ["H", 0.3333, 1.0, 0.2558], ["H", 0.1667, 0.1667, 0.2558], ["H", 0.3333, 0.5, 0.2558], ["H", 0.5, 0.8333, 0.2558], ["H", 0.6667, 0.6667, 0.2558], ["H", 0.6667, 0.1667, 0.2558], ["H", 0.8333, 0.5, 0.2558], ["H", 0.0, 0.8333, 0.2558], ["H", 1.0, 0.3333, 0.2558], ["O", 0.7428, 0.266, 0.9081], ["O", 0.9285, 0.2021, 0.8657], ["O", 0.382, 0.5021, 0.7983], ["Hf", 0.6782, 0.3764, 0.7503], ["Ca", 0.361, 0.0223, 0.8753], ["Hf", 0.6777, 0.7133, 0.8686], ["O", 0.5473, 0.3894, 0.7991], ["O", 0.7365, 0.8687, 0.7218], ["Ca", 0.7273, 0.0826, 0.717], ["O", 0.5636, 0.9781, 0.6837], ["O", 0.7046, 0.2282, 0.8498], ["O", 0.4201, 0.2009, 0.9072], ["Ca", 0.0571, 0.5926, 0.652], ["Ca", 0.3629, 0.6468, 0.8469], ["O", 0.9698, 0.9993, 0.8259], ["O", 0.762, 0.5857, 0.766], ["O", 0.1565, 0.8267, 0.6383], ["Hf", 0.5954, 0.2362, 0.8176], ["Hf", 0.7745, 0.9176, 0.8103], ["O", 0.4037, 0.1744, 0.9627], ["O", 0.601, 0.7851, 0.7859], ["O", 0.9013, 0.91, 0.7759], ["O", 0.9604, 0.5638, 0.9127], ["O", 0.9324, 0.1477, 0.7443], ["Ca", 0.6798, 0.4799, 0.6616], ["O", 0.1214, 0.4014, 0.6805], ["O", 0.3151, 0.4268, 0.9044], ["Ca", 0.2608, 0.4668, 0.9467], ["Ca", 0.3314, 0.4907, 0.6547], ["Ca", 0.144, 0.81, 0.7383], ["O", 0.518, 0.4992, 0.6361], ["O", 0.4801, 0.0175, 0.6317], ["O", 0.4781, 0.2683, 0.8485], ["Hf", 0.435, 0.3675, 0.8863], ["O", 0.1374, 0.2593, 0.9642], ["O", 0.8535, 0.204, 0.9619], ["Ca", 0.0483, 0.9862, 0.8686], ["Hf", 0.2397, 0.5374, 0.7774], ["Ca", 0.9432, 0.3656, 0.8347], ["O", 0.2685, 0.6833, 0.7472], ["O", 0.7007, 0.3375, 0.9591], ["O", 0.1489, 0.4895, 0.8618], ["Hf", 0.2909, 0.8709, 0.8146], ["Hf", 0.7426, 0.6661, 0.7219], ["Ca", 0.5588, 0.8714, 0.933], ["O", 0.8642, 0.7669, 0.8817], ["O", 0.2893, 0.6922, 0.8051], ["O", 0.9183, 0.5483, 0.8438], ["O", 0.7985, 0.6385, 0.9589], ["O", 0.3126, 0.8182, 0.8538], ["O", 0.5532, 0.5926, 0.7447], ["O", 0.1497, 0.8555, 0.9615], ["O", 0.6643, 0.9157, 0.6328], ["Hf", 0.9617, 0.1306, 0.9389], ["Hf", 0.6773, 0.1034, 0.6493], ["O", 0.1948, 0.9692, 0.833], ["O", 0.086, 0.133, 0.9063], ["Ca", 0.3075, 0.2682, 0.7492], ["O", 0.3534, 0.6936, 0.9584], ["O", 0.7355, 0.703, 0.8209], ["O", 0.1473, 0.0342, 0.75], ["O", 0.2891, 0.6502, 0.6347], ["Hf", 0.2165, 0.5533, 0.7097], ["Hf", 0.1193, 0.3193, 0.8835], ["O", 0.7841, 0.2812, 0.739], ["Ca", 0.6229, 0.8032, 0.6741], ["Hf", 0.7283, 0.102, 0.8821], ["Hf", 0.0095, 0.1867, 0.6608], ["Ca", 0.9738, 0.8449, 0.6648], ["O", 0.4735, 0.4871, 0.961], ["O", 0.5273, 0.0168, 0.9606], ["O", 0.048, 0.4077, 0.7903], ["O", 0.7616, 0.3393, 0.7911], ["O", 0.2282, 0.4295, 0.7416], ["Hf", 0.9612, 0.9884, 0.7321], ["Hf", 0.097, 0.9978, 0.7955], ["Hf", 0.8812, 0.2498, 0.7716], ["O", 0.8343, 0.163, 0.6793], ["O", 0.736, 0.6906, 0.6804], ["O", 0.4894, 0.2428, 0.7452], ["Ca", 0.2133, 0.0691, 0.937], ["O", 0.4924, 0.5263, 0.853], ["O", 0.8737, 0.6286, 0.6356], ["O", 0.2446, 0.2692, 0.8582], ["O", 0.6836, 0.8881, 0.8522], ["O", 0.9824, 0.9784, 0.9582], ["O", 0.7122, 0.4752, 0.7123], ["O", 0.6262, 0.504, 0.9015], ["O", 0.5856, 0.7164, 0.9049], ["Ca", 0.5172, 0.7703, 0.7413], ["O", 0.532, 0.0201, 0.9013], ["O", 0.2382, 0.2055, 0.7955], ["O", 0.1509, 0.685, 0.6946], ["O", 0.8742, 0.1958, 0.6293], ["O", 0.0307, 0.3397, 0.9198], ["Ca", 0.187, 0.7161, 0.9381], ["O", 0.1691, 0.3037, 0.6328], ["Hf", 0.3695, 0.3407, 0.8235], ["Ca", 0.8998, 0.6434, 0.8054], ["Ca", 0.0909, 0.6819, 0.8727], ["Hf", 0.6302, 0.6229, 0.9393], ["O", 0.0287, 0.0655, 0.6922], ["Ca", 0.9608, 0.7854, 0.9283], ["Hf", 0.5498, 0.172, 0.936], ["O", 0.7887, 0.0265, 0.9135], ["O", 0.9505, 0.7984, 0.7203], ["O", 0.0516, 0.5163, 0.9642], ["O", 0.6852, 0.2959, 0.6373], ["O", 0.6649, 0.7944, 0.961], ["O", 0.466, 0.0442, 0.8053], ["Ca", 0.7736, 0.4484, 0.88], ["Ca", 0.3481, 0.848, 0.6624], ["O", 0.4046, 0.6514, 0.6941], ["Hf", 0.6003, 0.6007, 0.7869], ["Hf", 0.8939, 0.3916, 0.9387], ["O", 0.9859, 0.0128, 0.636], ["O", 0.7844, 0.0976, 0.7985], ["O", 0.12, 0.8199, 0.7873], ["O", 0.1621, 0.888, 0.9005]]}, "structure_after_r2scan": {"lattice_angstrom": [[9.567, 5.524, 0.0], [-9.567, 5.524, 0.0], [0.0, 0.0, 47.101]], "sites_fractional": [["Ga", 0.9968, 0.4981, 0.5856], ["Ga", 0.1613, 0.8362, 0.5994], ["Ga", 0.9957, 0.001, 0.5981], ["Ga", 0.1694, 0.332, 0.5954], ["Ga", 0.3279, 0.6661, 0.5968], ["Ga", 0.3334, 0.1664, 0.5893], ["Ga", 0.5054, 0.5041, 0.5982], ["Ga", 0.6669, 0.8469, 0.5976], ["Ga", 0.4928, 0.9964, 0.5943], ["Ga", 0.6676, 0.3236, 0.5987], ["Ga", 0.8372, 0.6642, 0.5992], ["Ga", 0.8402, 0.1681, 0.5917], ["N", 0.1627, 0.6702, 0.582], ["N", 0.3256, 0.9961, 0.5812], ["N", 0.1649, 0.1637, 0.5816], ["N", 0.3362, 0.5015, 0.583], ["N", 0.4936, 0.8297, 0.5819], ["N", 0.5043, 0.3337, 0.5834], ["N", 0.6721, 0.6746, 0.585], ["N", 0.8353, 0.9999, 0.5806], ["N", 0.6665, 0.1625, 0.5814], ["N", 0.8261, 0.4938, 0.5818], ["N", 0.9973, 0.8343, 0.5837], ["N", 0.0076, 0.3368, 0.5796], ["Ga", 0.1694, 0.6705, 0.5401], ["Ga", 0.3318, 0.9978, 0.5399], ["Ga", 0.1643, 0.1652, 0.5401], ["Ga", 0.3345, 0.5008, 0.5415], ["Ga", 0.5, 0.8326, 0.5409], ["Ga", 0.5023, 0.3354, 0.5409], ["Ga", 0.6683, 0.6691, 0.5426], ["Ga", 0.8333, 0.9982, 0.5402], ["Ga", 0.6661, 0.1665, 0.5405], ["Ga", 0.8292, 0.4997, 0.5401], ["Ga", 0.9996, 0.8336, 0.5422], ["Ga", 0.0014, 0.3321, 0.5386], ["N", 0.0, 0.5, 0.527], ["N", 0.1667, 0.8333, 0.527], ["N", 0.0, 0.0, 0.527], ["N", 0.1667, 0.3333, 0.527], ["N", 0.3333, 0.6667, 0.527], ["N", 0.3333, 0.1667, 0.527], ["N", 0.5, 0.5, 0.527], ["N", 0.6667, 0.8333, 0.527], ["N", 0.5, 0.0, 0.527], ["N", 0.6667, 0.3333, 0.527], ["N", 0.8333, 0.6667, 0.527], ["N", 0.8333, 0.1667, 0.527], ["Ga", 0.0, 0.5, 0.4854], ["Ga", 0.1667, 0.8333, 0.4854], ["Ga", 0.0, 0.0, 0.4854], ["Ga", 0.1667, 0.3333, 0.4854], ["Ga", 0.3333, 0.6667, 0.4854], ["Ga", 0.3333, 0.1667, 0.4854], ["Ga", 0.5, 0.5, 0.4854], ["Ga", 0.6667, 0.8333, 0.4854], ["Ga", 0.5, 0.0, 0.4854], ["Ga", 0.6667, 0.3333, 0.4854], ["Ga", 0.8333, 0.6667, 0.4854], ["Ga", 0.8333, 0.1667, 0.4854], ["N", 0.1667, 0.6667, 0.4718], ["N", 0.3333, 1.0, 0.4718], ["N", 0.1667, 0.1667, 0.4718], ["N", 0.3333, 0.5, 0.4718], ["N", 0.5, 0.8333, 0.4718], ["N", 0.5, 0.3333, 0.4718], ["N", 0.6667, 0.6667, 0.4718], ["N", 0.8333, 1.0, 0.4718], ["N", 0.6667, 0.1667, 0.4718], ["N", 0.8333, 0.5, 0.4718], ["N", 0.0, 0.8333, 0.4718], ["N", 1.0, 0.3333, 0.4718], ["Ga", 0.1667, 0.6667, 0.4303], ["Ga", 0.3333, 1.0, 0.4303], ["Ga", 0.1667, 0.1667, 0.4303], ["Ga", 0.3333, 0.5, 0.4303], ["Ga", 0.5, 0.8333, 0.4303], ["Ga", 0.5, 0.3333, 0.4303], ["Ga", 0.6667, 0.6667, 0.4303], ["Ga", 0.8333, 1.0, 0.4303], ["Ga", 0.6667, 0.1667, 0.4303], ["Ga", 0.8333, 0.5, 0.4303], ["Ga", 0.0, 0.8333, 0.4303], ["Ga", 1.0, 0.3333, 0.4303], ["N", 0.0, 0.5, 0.4167], ["N", 0.1667, 0.8333, 0.4167], ["N", 0.0, 0.0, 0.4167], ["N", 0.1667, 0.3333, 0.4167], ["N", 0.3333, 0.6667, 0.4167], ["N", 0.3333, 0.1667, 0.4167], ["N", 0.5, 0.5, 0.4167], ["N", 0.6667, 0.8333, 0.4167], ["N", 0.5, 0.0, 0.4167], ["N", 0.6667, 0.3333, 0.4167], ["N", 0.8333, 0.6667, 0.4167], ["N", 0.8333, 0.1667, 0.4167], ["Ga", 0.0, 0.5, 0.3751], ["Ga", 0.1667, 0.8333, 0.3751], ["Ga", 0.0, 0.0, 0.3751], ["Ga", 0.1667, 0.3333, 0.3751], ["Ga", 0.3333, 0.6667, 0.3751], ["Ga", 0.3333, 0.1667, 0.3751], ["Ga", 0.5, 0.5, 0.3751], ["Ga", 0.6667, 0.8333, 0.3751], ["Ga", 0.5, 0.0, 0.3751], ["Ga", 0.6667, 0.3333, 0.3751], ["Ga", 0.8333, 0.6667, 0.3751], ["Ga", 0.8333, 0.1667, 0.3751], ["N", 0.1667, 0.6667, 0.3615], ["N", 0.3333, 1.0, 0.3615], ["N", 0.1667, 0.1667, 0.3615], ["N", 0.3333, 0.5, 0.3615], ["N", 0.5, 0.8333, 0.3615], ["N", 0.5, 0.3333, 0.3615], ["N", 0.6667, 0.6667, 0.3615], ["N", 0.8333, 1.0, 0.3615], ["N", 0.6667, 0.1667, 0.3615], ["N", 0.8333, 0.5, 0.3615], ["N", 0.0, 0.8333, 0.3615], ["N", 1.0, 0.3333, 0.3615], ["H", 0.3333, 1.0, 0.3399], ["H", 0.1667, 0.1667, 0.3399], ["H", 0.3333, 0.5, 0.3399], ["H", 0.5, 0.8333, 0.3399], ["H", 0.6667, 0.6667, 0.3399], ["H", 0.6667, 0.1667, 0.3399], ["H", 0.8333, 0.5, 0.3399], ["H", 0.0, 0.8333, 0.3399], ["H", 1.0, 0.3333, 0.3399], ["Ga", 0.0104, 0.5061, 0.0029], ["Ga", 0.1639, 0.8398, 0.9998], ["Ga", 0.9976, 0.996, 0.9984], ["Ga", 0.1586, 0.3175, 0.0019], ["Ga", 0.337, 0.6775, 0.9984], ["Ga", 0.3446, 0.1684, 0.0004], ["Ga", 0.494, 0.4983, 0.0008], ["Ga", 0.6678, 0.8313, 0.9996], ["Ga", 0.5026, 0.0035, 0.0], ["Ga", 0.6706, 0.3375, 0.9996], ["Ga", 0.8278, 0.6633, 0.9987], ["Ga", 0.8328, 0.1733, 0.0011], ["N", 0.1731, 0.6773, 0.0142], ["N", 0.3356, 0.9992, 0.0141], ["N", 0.1699, 0.1565, 0.0139], ["N", 0.3253, 0.4989, 0.0122], ["N", 0.5047, 0.8373, 0.0133], ["N", 0.5055, 0.3388, 0.0139], ["N", 0.6634, 0.6635, 0.0139], ["N", 0.8338, 0.0031, 0.0124], ["N", 0.6665, 0.1708, 0.0142], ["N", 0.8376, 0.5026, 0.0131], ["N", 0.9918, 0.8297, 0.0133], ["N", 0.0018, 0.3342, 0.0153], ["Ga", 0.1687, 0.6692, 0.0552], ["Ga", 0.3336, 0.9995, 0.055], ["Ga", 0.167, 0.1642, 0.0551], ["Ga", 0.3319, 0.5005, 0.0544], ["Ga", 0.5006, 0.8339, 0.0547], ["Ga", 0.501, 0.3341, 0.0552], ["Ga", 0.6667, 0.6664, 0.055], ["Ga", 0.8336, 0.0002, 0.0544], ["Ga", 0.6663, 0.1671, 0.0552], ["Ga", 0.8334, 0.5007, 0.0548], ["Ga", 0.9986, 0.8327, 0.0546], ["Ga", 0.0001, 0.3332, 0.0559], ["N", 0.0, 0.5, 0.0687], ["N", 0.1667, 0.8333, 0.0687], ["N", 0.0, 0.0, 0.0687], ["N", 0.1667, 0.3333, 0.0687], ["N", 0.3333, 0.6667, 0.0687], ["N", 0.3333, 0.1667, 0.0687], ["N", 0.5, 0.5, 0.0687], ["N", 0.6667, 0.8333, 0.0687], ["N", 0.5, 0.0, 0.0687], ["N", 0.6667, 0.3333, 0.0687], ["N", 0.8333, 0.6667, 0.0687], ["N", 0.8333, 0.1667, 0.0687], ["Ga", 0.0, 0.5, 0.1103], ["Ga", 0.1667, 0.8333, 0.1103], ["Ga", 0.0, 0.0, 0.1103], ["Ga", 0.1667, 0.3333, 0.1103], ["Ga", 0.3333, 0.6667, 0.1103], ["Ga", 0.3333, 0.1667, 0.1103], ["Ga", 0.5, 0.5, 0.1103], ["Ga", 0.6667, 0.8333, 0.1103], ["Ga", 0.5, 0.0, 0.1103], ["Ga", 0.6667, 0.3333, 0.1103], ["Ga", 0.8333, 0.6667, 0.1103], ["Ga", 0.8333, 0.1667, 0.1103], ["N", 0.1667, 0.6667, 0.1239], ["N", 0.3333, 1.0, 0.1239], ["N", 0.1667, 0.1667, 0.1239], ["N", 0.3333, 0.5, 0.1239], ["N", 0.5, 0.8333, 0.1239], ["N", 0.5, 0.3333, 0.1239], ["N", 0.6667, 0.6667, 0.1239], ["N", 0.8333, 1.0, 0.1239], ["N", 0.6667, 0.1667, 0.1239], ["N", 0.8333, 0.5, 0.1239], ["N", 0.0, 0.8333, 0.1239], ["N", 1.0, 0.3333, 0.1239], ["Ga", 0.1667, 0.6667, 0.1654], ["Ga", 0.3333, 1.0, 0.1654], ["Ga", 0.1667, 0.1667, 0.1654], ["Ga", 0.3333, 0.5, 0.1654], ["Ga", 0.5, 0.8333, 0.1654], ["Ga", 0.5, 0.3333, 0.1654], ["Ga", 0.6667, 0.6667, 0.1654], ["Ga", 0.8333, 1.0, 0.1654], ["Ga", 0.6667, 0.1667, 0.1654], ["Ga", 0.8333, 0.5, 0.1654], ["Ga", 0.0, 0.8333, 0.1654], ["Ga", 1.0, 0.3333, 0.1654], ["N", 0.0, 0.5, 0.179], ["N", 0.1667, 0.8333, 0.179], ["N", 0.0, 0.0, 0.179], ["N", 0.1667, 0.3333, 0.179], ["N", 0.3333, 0.6667, 0.179], ["N", 0.3333, 0.1667, 0.179], ["N", 0.5, 0.5, 0.179], ["N", 0.6667, 0.8333, 0.179], ["N", 0.5, 0.0, 0.179], ["N", 0.6667, 0.3333, 0.179], ["N", 0.8333, 0.6667, 0.179], ["N", 0.8333, 0.1667, 0.179], ["Ga", 0.0, 0.5, 0.2206], ["Ga", 0.1667, 0.8333, 0.2206], ["Ga", 0.0, 0.0, 0.2206], ["Ga", 0.1667, 0.3333, 0.2206], ["Ga", 0.3333, 0.6667, 0.2206], ["Ga", 0.3333, 0.1667, 0.2206], ["Ga", 0.5, 0.5, 0.2206], ["Ga", 0.6667, 0.8333, 0.2206], ["Ga", 0.5, 0.0, 0.2206], ["Ga", 0.6667, 0.3333, 0.2206], ["Ga", 0.8333, 0.6667, 0.2206], ["Ga", 0.8333, 0.1667, 0.2206], ["N", 0.1667, 0.6667, 0.2342], ["N", 0.3333, 1.0, 0.2342], ["N", 0.1667, 0.1667, 0.2342], ["N", 0.3333, 0.5, 0.2342], ["N", 0.5, 0.8333, 0.2342], ["N", 0.5, 0.3333, 0.2342], ["N", 0.6667, 0.6667, 0.2342], ["N", 0.8333, 1.0, 0.2342], ["N", 0.6667, 0.1667, 0.2342], ["N", 0.8333, 0.5, 0.2342], ["N", 0.0, 0.8333, 0.2342], ["N", 1.0, 0.3333, 0.2342], ["H", 0.3333, 1.0, 0.2558], ["H", 0.1667, 0.1667, 0.2558], ["H", 0.3333, 0.5, 0.2558], ["H", 0.5, 0.8333, 0.2558], ["H", 0.6667, 0.6667, 0.2558], ["H", 0.6667, 0.1667, 0.2558], ["H", 0.8333, 0.5, 0.2558], ["H", 0.0, 0.8333, 0.2558], ["H", 1.0, 0.3333, 0.2558], ["O", 0.7364, 0.2706, 0.9086], ["O", 0.919, 0.2106, 0.8666], ["O", 0.3701, 0.5097, 0.7987], ["Hf", 0.6624, 0.3799, 0.751], ["Ca", 0.3538, 0.0298, 0.8755], ["Hf", 0.6679, 0.7193, 0.8688], ["O", 0.5392, 0.3992, 0.8001], ["O", 0.7269, 0.8726, 0.722], ["Ca", 0.7247, 0.0907, 0.7164], ["O", 0.5611, 0.9834, 0.6834], ["O", 0.694, 0.2357, 0.8507], ["O", 0.4137, 0.209, 0.9076], ["Ca", 0.055, 0.5963, 0.6518], ["Ca", 0.353, 0.6542, 0.8462], ["O", 0.9578, 0.0054, 0.8267], ["O", 0.7504, 0.5918, 0.7662], ["O", 0.1542, 0.8294, 0.6381], ["Hf", 0.5863, 0.2455, 0.8185], ["Hf", 0.7639, 0.9258, 0.8109], ["O", 0.3975, 0.1771, 0.963], ["O", 0.5893, 0.7931, 0.7864], ["O", 0.8886, 0.9166, 0.7766], ["O", 0.9533, 0.5702, 0.9129], ["O", 0.9195, 0.1513, 0.7456], ["Ca", 0.6757, 0.4833, 0.662], ["O", 0.1152, 0.4088, 0.6802], ["O", 0.3071, 0.4329, 0.9048], ["Ca", 0.2552, 0.4719, 0.9469], ["Ca", 0.328, 0.4952, 0.6553], ["Ca", 0.1367, 0.8196, 0.7386], ["O", 0.5131, 0.5013, 0.6365], ["O", 0.4764, 0.0206, 0.6316], ["O", 0.4667, 0.274, 0.849], ["Hf", 0.4262, 0.3736, 0.8864], ["O", 0.1342, 0.2636, 0.9643], ["O", 0.8506, 0.2112, 0.9626], ["Ca", 0.0366, 0.9923, 0.8692], ["Hf", 0.2278, 0.5448, 0.7775], ["Ca", 0.9335, 0.3715, 0.8348], ["O", 0.2585, 0.6904, 0.747], ["O", 0.6953, 0.3418, 0.9597], ["O", 0.1402, 0.4982, 0.8622], ["Hf", 0.2795, 0.8779, 0.815], ["Hf", 0.7329, 0.6698, 0.7223], ["Ca", 0.5523, 0.8765, 0.9332], ["O", 0.8532, 0.7742, 0.8831], ["O", 0.2748, 0.6983, 0.8052], ["O", 0.9061, 0.5535, 0.8442], ["O", 0.7923, 0.6432, 0.9591], ["O", 0.303, 0.8252, 0.854], ["O", 0.5427, 0.5997, 0.745], ["O", 0.1466, 0.861, 0.9618], ["O", 0.6627, 0.9192, 0.633], ["Hf", 0.9557, 0.1366, 0.9389], ["Hf", 0.6739, 0.1083, 0.649], ["O", 0.1789, 0.9697, 0.8337], ["O", 0.0795, 0.1408, 0.9064], ["Ca", 0.2903, 0.2729, 0.7498], ["O", 0.3469, 0.6988, 0.959], ["O", 0.7246, 0.7104, 0.8214], ["O", 0.135, 0.0397, 0.7507], ["O", 0.29, 0.6555, 0.6348], ["Hf", 0.209, 0.5604, 0.7096], ["Hf", 0.1116, 0.3275, 0.8836], ["O", 0.7619, 0.2779, 0.74], ["Ca", 0.6173, 0.8065, 0.6743], ["Hf", 0.7187, 0.1055, 0.8823], ["Hf", 0.0042, 0.1931, 0.661], ["Ca", 0.9685, 0.8469, 0.6653], ["O", 0.4703, 0.4932, 0.9612], ["O", 0.5265, 0.0245, 0.9612], ["O", 0.0359, 0.4154, 0.7899], ["O", 0.7519, 0.3497, 0.7917], ["O", 0.217, 0.4365, 0.7417], ["Hf", 0.9489, 0.9926, 0.7329], ["Hf", 0.0843, 0.0028, 0.7962], ["Hf", 0.867, 0.2557, 0.7722], ["O", 0.8318, 0.178, 0.679], ["O", 0.7304, 0.6947, 0.6807], ["O", 0.4728, 0.2489, 0.7464], ["Ca", 0.2083, 0.0776, 0.937], ["O", 0.4824, 0.5334, 0.8532], ["O", 0.8699, 0.6328, 0.6361], ["O", 0.2352, 0.2761, 0.8583], ["O", 0.6741, 0.8969, 0.853], ["O", 0.9764, 0.9843, 0.9585], ["O", 0.6997, 0.4777, 0.7129], ["O", 0.6175, 0.5096, 0.9015], ["O", 0.5766, 0.722, 0.9051], ["Ca", 0.5081, 0.7776, 0.7413], ["O", 0.5228, 0.0247, 0.9019], ["O", 0.2253, 0.2105, 0.7965], ["O", 0.1434, 0.6913, 0.6944], ["O", 0.8707, 0.1988, 0.6292], ["O", 0.0267, 0.3473, 0.9205], ["Ca", 0.1819, 0.7221, 0.9377], ["O", 0.1668, 0.3088, 0.6334], ["Hf", 0.3594, 0.3482, 0.8237], ["Ca", 0.8874, 0.6469, 0.8054], ["Ca", 0.0795, 0.6911, 0.8726], ["Hf", 0.6247, 0.6283, 0.9391], ["O", 0.0168, 0.0717, 0.693], ["Ca", 0.9553, 0.7916, 0.9286], ["Hf", 0.5437, 0.1769, 0.9363], ["O", 0.7804, 0.0337, 0.9141], ["O", 0.941, 0.8029, 0.7212], ["O", 0.0454, 0.5227, 0.9644], ["O", 0.6812, 0.2999, 0.6372], ["O", 0.6588, 0.7986, 0.9611], ["O", 0.4552, 0.0533, 0.8069], ["Ca", 0.7639, 0.4514, 0.8806], ["Ca", 0.3449, 0.852, 0.6626], ["O", 0.3975, 0.6585, 0.6942], ["Hf", 0.5892, 0.6085, 0.7872], ["Hf", 0.8882, 0.3978, 0.9388], ["O", 0.9843, 0.0161, 0.6365], ["O", 0.7779, 0.1102, 0.8007], ["O", 0.1086, 0.826, 0.7874], ["O", 0.1551, 0.8962, 0.9009]]}, "definitions": "The barrier for holes is the channel's valence edge less the insulator's, and that for electrons is the insulator's conduction edge less the channel's. By our own rule, the glass's valence edge passes over one filled level for every 20 anions, which in oxides usually puts it 0.2 to 0.7 eV under the highest, and with nitrogen can put it further. Its conduction edge passes over up to as many empty levels that are spread over fewer than ten atoms.", "run_times": ["r²SCAN and HSE06 on the channel's crystal (4 atoms): 11 s on 16 vCPUs (Intel Xeon).", "melt, quench and vibrations of the glass with PET-MAD, 6 runs (105 atoms): 2,150 to 2,675 s each on 4 vCPUs (AMD EPYC).", "r²SCAN relaxation of the glass in the DFT code, 6 runs (105 atoms): 153 to 1,442 s each on 16 vCPUs (AMD EPYC, Intel Xeon).", "levels of the glass in the DFT code, once with HSE06 and twice with dielectric-dependent PBE0, 6 runs (105 atoms): 426 to 1,017 s each on 16 vCPUs (AMD EPYC, Intel Xeon).", "melt and quench of the insulator on the channel with PET-MAD, 10 runs (287 atoms): 687 to 2,300 s each on 16 vCPUs (AMD EPYC, Intel Xeon).", "r²SCAN relaxation of the stack in the DFT code, 10 runs (377 atoms): 461 to 1,444 s each on 16 vCPUs (AMD EPYC, Intel Xeon)."]}